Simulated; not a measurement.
{"fragment": "SiH2Cl", "formula": "SiH2Cl", "covered_by": "O*, 23 in the cell, or 17.0 a nm²", "face": "Mo₃Si(110)", "about": "Part of a network of reactions for the thermal atomic layer deposition of Mo3Si on itself. The slab was cut from the crystal at rev-vdW-DF2's lattice (a = 4.891 Å), and is 6.7 Å thick, with its lowest 44% of atoms held and Si outermost. In rev-vdW-DF2 it had the lowest surface energy of 15 endings of 5 low-index faces that aren't polar, each in its smallest cell, at chemical potentials midway between those of the film's equilibria with its two neighbouring solids. In rev-vdW-DF2's tests of this slab with Cl, CO and an adatom, a finer k-mesh than the energies' moved an energy of adsorption by up to 0.008 eV (0.5%), a wider cell (where the site was the same) by 0.005 eV (0.3%), and more held layers by 0.05 eV (3.1%), where the percentages are of those energies' mean size.", "method": "Plane-wave PAW DFT in our DFT code. rev-vdW-DF2 made the structures and vibrations, from starts that learned potentials proposed, and r²SCAN+rVV10, optB88-vdW and RPBE are single points on those structures. optB88-vdW is close kin to rev-vdW-DF2, so their agreement shows little. RPBE has no dispersion, so it binds large fragments too weakly, to the slab and to each other. A star marks what is adsorbed. Energies are electronic, with no zero-point energy unless they say so. PET-MAD ran with D3 dispersion. The slab is Mo48Si24, with its lowest 32 atoms held, in a cell of 1.35 nm² by 25 Å, with a dipole correction. Its k-mesh is 2×2 shifted for structures and 3×3 shifted for energies, which are extrapolated from a Gaussian smearing of 0.2 eV. Each energy had a search for lower electronic states. rev-vdW-DF2's also tested for a magnet, and the other methods have spin only where it found one. In a bond or a structure the slab's atoms are marked (s) and the layer's (l), and z is from the slab's highest atom under the layer alone. Atoms count as bonded within 1.22 times the sum of their covalent radii plus 0.1 Å, and hollows of different stacking aren't told apart. Wavenumbers are with the slab held still, so by the reduced mass the stretch of a bond to one of its atoms is too low, by up to about half where that atom is much the lighter. The layer is held still too, so the stretch of a heavy atom's bond to one of its light atoms can be several times too low. The layer's copies are spectators, and whatever the equation names is added to them. Every structure has that same count, which stay whole on the slab but are arranged anew, and its energy is taken against the layer alone, as its own search arranged it, which needn't be the lowest way. What is added can squeeze the spectators into the rest of a small cell, which can cost more than on a wide face at this coverage. Only a metal atom that is added, bare or in a complex, may bond to spectators, and not if one of its ligands is their like. Any other bond to one counts as another species, and so as another step. Whether such a layer would form, or last at a process's temperature, isn't tested here.", "the_layer_alone_in_rev-vdW-DF2": {"copies_by_their_bonds": {"O to 2 Mo and 1 Si": 15, "O to 1 Mo and 1 Si": 3, "O to 2 Si": 2, "O to 1 Mo and 2 Si": 1, "O to 4 Mo and 1 Si": 1, "O to 3 Mo and 1 Si": 1}, "copies_under_a_slab_atom": 3, "it_rebuilds_the_face": "It moves atoms of the slab by up to about 1.2 Å."}, "known_errors": ["Against 9 binding energies of H, O and small molecules on Ru, Rh and Ir, derived from measurements, the mean absolute error was 0.33 eV (29% of the mean size) in rev-vdW-DF2, 0.49 (43%) in r²SCAN+rVV10, 0.33 (29%) in optB88-vdW and 0.29 (25%) in RPBE. In rev-vdW-DF2, all of them were too strong. RPBE's error is mostly that of NH₃ and two alkanes, which it binds too weakly or not at all. In rev-vdW-DF2, 7 differences between them of over 0.2 eV (0.61 on average) were 25% off, and 100% had the right sign. So rev-vdW-DF2 missed our pass mark (0.2 eV and 25%, with differences under 50% off and 85% right in sign). Trends between faces are barely tested. No measured case had a halogen, a precursor or a large ligand, or was on Mo or a compound.", "That check is of clean faces. Among spectators only two values were checked, water's binding among O on Ru and CO's barrier to burning among O on Rh (with 0.44 of a layer, against the measured 0.5), and the mean absolute error was 0.18 eV (20% of the mean size) in rev-vdW-DF2, 0.33 (37%) in r²SCAN+rVV10, 0.18 (21%) in optB88-vdW and 0.27 (30%) in RPBE. These are too few for a pass.", "A lower arrangement may exist. A fragment that is no step's reactant has seldom had such a start.", "Of 161 random states and tops on covered faces, a search twice as long from another seed found one lower by over 0.1 eV for 29 (18%), by 1.12 eV at most, and only a higher one for 25. It found one for 1 of the 2 that had none.", "In 14 random cases with no spin in the narrower cells, VASP's r²SCAN+rVV10 gave the saddles' heights over their two ends within 0.008 eV of this program's on average (1.0% of their mean size), and 0.04 eV at worst."], "search": "The learned potential PET-MAD relaxed 120 starts, and then 64 changes to the lowest. Some were set aside, as two spectators came within bonding distance (43 starts); it bonded to a spectator (38 starts); one of the slab's atoms left its site (30 starts). Another learned potential relaxed the lowest again. DFT relaxed 2 of the proposed structures.", "reaction": "SiH4(g) + HCl(g) → SiH2Cl* + 1.5 H2(g)", "its_energy_eV": {"covered": {"r²SCAN+rVV10": -1.73, "optB88-vdW": -1.91, "RPBE": -0.78, "signs": "agree"}, "clean": {"rev-vdW-DF2": -1.98, "r²SCAN+rVV10": -2.02, "optB88-vdW": -1.93, "RPBE": -1.35}}, "rise_from_the_clean_face_eV": {"r²SCAN+rVV10": 0.28, "optB88-vdW": 0.01, "RPBE": 0.58, "signs": "too near zero to tell"}, "in_rev-vdW-DF2": {"bonded": "Si to 1 Si; Cl to 1 Si", "bonded_on_the_clean_face": "Si to 2 Mo and 2 Si; H to 1 Mo", "bonds_to_the_slab_Å": {"Si1–Si(s)": [2.44], "Cl4–Si(s)": [2.28]}, "own_bonds_Å": {"Si1–H2": 1.49, "Si1–H3": 1.49, "Si1–Cl4": 2.26}, "bader_charge_e": -0.12, "bader_charges_e": {"Si1": 1.8, "H2": -0.61, "H3": -0.61, "Cl4": -0.69}, "work_function_eV": {"the_layer_alone": 5.86, "with_it": 5.33}, "to_the_nearest_spectators_Å": ["Si1–O(l) 3.00", "Cl4–O(l) 3.06", "Cl4–O(l) 3.09"], "structure_Å": "Si1 0.00 0.00 1.78; H2 0.51 -1.33 2.22; H3 -0.01 0.96 2.92; Cl4 -2.22 -0.42 1.93; Si(s) 1.06 0.85 -0.24; Si(s) -2.81 -1.41 -0.05; O(l) -1.37 -0.91 -0.73; O(l) -3.70 0.01 -0.72; O(l) -2.04 -3.04 0.30"}, "notes_on_the_results": {"doubts": ["SiH2Cl*, with the layer, moves an atom of the slab by about 1.26 Å, so it doesn't simply lie on the face as that was cut."]}, "run_times": ["a search for a fragment's layers with the learned potential PET-MAD (104 atoms): 3,660 s on 16 vCPUs (AMD EPYC).", "anneals by molecular dynamics, and relaxations with a learned potential, and not DFT (95 atoms): 125 s on one shared H100.", "relaxations with a learned potential, and not DFT, 2 runs (95 to 99 atoms): 2 to 3 s each on one shared H100.", "rev-vdW-DF2 relaxation of a slab in our DFT code, 7 runs (95 to 99 atoms): 101 to 496 s each on 16 vCPUs (AMD EPYC, Intel Xeon).", "rev-vdW-DF2 single point on a slab in our DFT code, with a search for lower electronic states, 6 runs (95 to 99 atoms): 63 to 1,166 s each on 16 vCPUs (AMD EPYC, Intel Xeon).", "a search for a fragment's poses with the learned potential PET-MAD (76 atoms): 143 s on 16 vCPUs (AMD EPYC).", "a search for a fragment's poses among spectators with the learned potential PET-MAD (99 atoms): 1,223 s on 16 vCPUs (AMD EPYC).", "r²SCAN+rVV10 single point on a slab in our DFT code, with a search for lower electronic states, 3 runs (95 to 99 atoms): 174 to 768 s each on 16 vCPUs (AMD EPYC, Intel Xeon).", "optB88-vdW single point on a slab in our DFT code, with a search for lower electronic states, 3 runs (95 to 99 atoms): 62 to 75 s each on 16 vCPUs (AMD EPYC).", "RPBE single point on a slab in our DFT code, with a search for lower electronic states, 3 runs (95 to 99 atoms): 48 to 129 s each on 16 vCPUs (AMD EPYC, Intel Xeon).", "rev-vdW-DF2 force constants of an adsorbate by finite differences in our DFT code (99 atoms): 1,059 s on 16 vCPUs (Intel Xeon)."]}